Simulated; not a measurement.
{"formula": "SnO2", "space_group": "P4_2/mnm", "property": "a dopant's or impurity's charge states, levels and formation energy", "of": {"defect": "interstitial Ti"}, "series": ["Guests between the atoms in SnO2 (P4_2/mnm)", "Ti between the atoms in different crystals"], "results": {"r²SCAN": {"method": {"name": "r²SCAN supercell at one k-point, searched from several starting structures in PBEsol, corrected for its size, and set against HSE06's band edges, with the energies of the states that are stable or nearly so from a larger supercell of 144 atoms", "program": "VASP 6.6.1 for the supercells and the alignment of the band edges, and our DFT code for the host's permittivities, gap in HSE06 and competing phases, with our own scripts for the search, the relaxations and the size correction", "known_error": "As it's run here, against 10 measured levels of interstitials (all in Si or Ge), this method was 0.08 eV off on average, or 7% of the gap (18% at worst), where guessing mid-gap is 27% off. Any that it didn't find in the gap (2) count as at its edge. That passed our mark. The tests of the method as it's run here weren't blind: the calculation, and our rules for which values count, were refined after results on those cases had been seen, though nothing was fitted to them. Formation energies were checked only for 8 interstitial 3d metals in Si, and were 0.43 eV (16%) from measured ones on average, and mostly too low.", "formation_energies": "They are VASP's, all lowered by 0.33 eV, which is our DFT code's difference from it on single points at a charge of +4, each with its own elements. That is because VASP's PAW files here are lighter. The codes' difference can change with the guest's valence and bonds, so at another charge most of that shift may not apply."}, "values": {"host_band_gap_in_HSE06_eV": 2.85, "stable_charges": [4, 3, 2], "further_charges_may_be_stable": true, "transition_levels": [{"charges": "+4/+3", "above_valence_band_eV": 2.11, "below_conduction_band_eV": 0.74}, {"charges": "+3/+2", "above_valence_band_eV": null, "below_conduction_band_eV": null}], "formation_energy_with_fermi_level_at_valence_band_top_eV": {"+4": -6.04, "+3": -3.93, "+2": null}, "formation_energy_with_fermi_level_in_mid_gap_eV": -0.34, "growth_for_these_energies": {"favours_the_defect": "most", "chemical_potentials_from_elements_at_0_K_eV": {"Ti": -4.39}, "in_equilibrium_with": ["elemental Sn", "solid TiO₂ from the Materials Project"]}, "unpaired_electrons": {"+4": 0, "+3": 1}}, "bader_charges": {"method": "Bader's partition of r²SCAN's density in our DFT code, on VASP's structures and spins, in units of e. They are usually much smaller than formal charges.", "by_the_cell's_charge": {"+4": {"guest": 2.3, "nearest_neighbours": [{"element": "O", "count": 6, "mean_charge": -1.27, "in_the_perfect_crystal": -1.31}]}, "+3": {"guest": 2.01, "nearest_neighbours": [{"element": "O", "count": 6, "mean_charge": -1.3, "in_the_perfect_crystal": -1.31}]}}}, "second_code": {"method": "Our DFT code repeated the stable states in r²SCAN as single points on VASP's structures and spins, with its own PAW files and its own energies of the elements. It then searched each for a lower electronic state, with the spin free and the atoms held. The structures, the band edges, any change in a larger supercell and any hydrogen-like estimate are taken from the first calculation, so those aren't checked.", "levels_above_valence_band": {"(+4/+3)": {"VASP_eV": 2.11, "dft_eV": 2.17, "difference_as_percent_of_the_gap": 2.2}}, "formation_energy_from_the_elements_in_mid_gap": {"VASP_eV": -4.39, "dft_eV": -4.73, "difference_as_percent": -7.6}, "search_by_charge": {"+4": "It found no state more than 0.05 eV lower.", "+3": "It found no state more than 0.05 eV lower."}}, "g0w0": {"method": "Our DFT code ran G₀W₀ from r²SCAN, without spin–orbit coupling, on the host's own cell, with a k-mesh of 5×3×3, and on the defect's closed shells, with the supercell's 72 sites and one k-point. A closed shell's quasiparticle gives the level with the atoms held, and our own code corrects that for the cell's size, taking its charge as a point. VASP's energy of the relaxation that follows is added where an electron leaves, and subtracted where one arrives. A level that takes several electrons at once is the mean of its steps. These levels weren't converged in the cell's size or checked against measurements, and a d or f level can depend strongly on the functional from which G₀W₀ starts.", "host's_gap_eV": 3.28, "levels": {"(+4/+3)": {"r²SCAN's_level_as_percent_of_HSE06's_gap": 74, "doubt": "Our DFT code warned of this quasiparticle, or it mixes several of r²SCAN's orbitals.", "G₀W₀'s_level_above_its_valence_band_eV": 2.22, "as_percent_of_its_gap": 68, "steps": [{"from_charge": 4, "to_charge": 3, "G₀W₀'s_level_with_the_atoms_held_eV": 2.67, "r²SCAN's_relaxation_energy_eV": 0.53, "change_in_a_larger_supercell_eV": 0.08}]}}}}, "HSE06": {"method": {"name": "HSE06 supercell at one k-point, with the atoms relaxed from where r²SCAN left them after a search in PBEsol, and corrected for its size, with r²SCAN's changes of energy in a larger supercell of 144 atoms", "program": "Our DFT code, after the semilocal runs in VASP 6.6.1, with our own scripts for the search, the relaxations and the size correction", "known_error": "As it's run here, against 9 measured levels of interstitials (all in Si or Ge), this method was 0.13 eV off on average, or 12% of the gap (28% at worst), where guessing mid-gap is 26% off. Any that it didn't find in the gap (2) count as at its edge. That missed our pass mark, since it lacked over a fifth of the levels. It gave no value for 1 more. The tests of the method as it's run here weren't blind: the calculation, and our rules for which values count, were refined after results on those cases had been seen, though nothing was fitted to them."}, "values": {"host_band_gap_eV": 2.86, "stable_charges": null, "transition_levels": [{"charges": "+4/+3", "above_valence_band_eV": 1.93, "below_conduction_band_eV": 0.93}, {"charges": "+3/+2", "above_valence_band_eV": null, "below_conduction_band_eV": null}, {"charges": "+2/+1", "above_valence_band_eV": null, "below_conduction_band_eV": null}, {"charges": "+1/0", "above_valence_band_eV": null, "below_conduction_band_eV": null}], "capture_of_a_carrier": {"charge_before": 3, "captures": "hole", "zero_phonon_line_eV": 1.93, "relaxation_energy_eV": 1.11, "mean_phonon_energy_meV": 70, "huang_rhys_factor": 15.8, "classical_barrier_to_nonradiative_capture_eV": 0.15, "emission_peak_if_radiative_eV": 0.82, "emission_width_at_300_K_eV": 0.7}}}, "DD-RSH-CAM": {"method": {"name": "DD-RSH-CAM supercell at one k-point, with the atoms relaxed from where r²SCAN left them after a search in PBEsol, and corrected for its size, with r²SCAN's changes of energy in a larger supercell of 144 atoms", "program": "Our DFT code, after the semilocal runs in VASP 6.6.1, with our own scripts for the search, the relaxations and the size correction", "known_error": "As it's run here, against 9 measured levels of interstitials (all in Si or Ge), this method was 0.23 eV off on average, or 20% of the gap (54% at worst), and mostly too high, where guessing mid-gap is 26% off. Any that it didn't find in the gap (2) count as at its edge. That missed our pass mark, since it lacked over a fifth of the levels. It gave no value for 1 more. The tests of the method as it's run here weren't blind: the calculation, and our rules for which values count, were refined after results on those cases had been seen, though nothing was fitted to them."}, "values": {"host_band_gap_eV": 4.14, "stable_charges": null, "transition_levels": [{"charges": "+4/+3", "above_valence_band_eV": 2.69, "below_conduction_band_eV": 1.45}, {"charges": "+3/+2", "above_valence_band_eV": null, "below_conduction_band_eV": null}, {"charges": "+2/+1", "above_valence_band_eV": null, "below_conduction_band_eV": null}, {"charges": "+1/0", "above_valence_band_eV": null, "below_conduction_band_eV": null}], "capture_of_a_carrier": {"charge_before": 3, "captures": "hole", "zero_phonon_line_eV": 2.69, "relaxation_energy_eV": 1.27, "mean_phonon_energy_meV": 71, "huang_rhys_factor": 17.8, "classical_barrier_to_nonradiative_capture_eV": 0.4, "emission_peak_if_radiative_eV": 1.42, "emission_width_at_300_K_eV": 0.76}}}}, "formation_energy_from_the_elements_in_mid_gap": {"about": "The guest comes from its element at 0 K, and any atom that it replaces returns to its own, so no compound limits their chemical potentials. The Fermi level is in the middle of HSE06's gap, and each method has its own lowest charge there. The elements have r²SCAN's structures and magnetic orders in each method, but for weak moments and moves worth under 0.05 eV, and any change that r²SCAN found in a larger supercell is added in each. Unless it's noted otherwise, the r²SCAN and rev-vdW-DF2 values are VASP's, shifted by our DFT code's difference from it on single points in r²SCAN. The HSE06 value comes from the same code and supercells as its levels, with no dispersion forces. The rev-vdW-DF2 value comes from single points in VASP on r²SCAN's structures and spins, at each charge within 0.5 eV of the lowest in r²SCAN. HSE06's and rev-vdW-DF2's formation energies haven't been checked against measurements. The shift of VASP's values is 0.33 eV downwards.", "r²SCAN": {"program": "VASP, shifted towards our DFT code", "charge": 4, "energy_eV": -4.73}, "HSE06": {"no_value": "It isn't settled in this method."}, "rev-vdW-DF2": {"program": "VASP, shifted towards our DFT code", "charge": 4, "energy_eV": -4.62}, "agreement": {"on_the_sign": "they agree", "spread_eV": 0.11, "spread_as_percent_of_the_mean_size": 2}}, "explaining_quantities": {"about": "These are for the first supercell, and the charges that came out stable, except those whose energy is only an estimate. Each functional relaxes from the last one's structure, and stops once it's predicted to gain under 8 meV more (16 in r²SCAN, after its first step), so distances may be a few hundredths of an Å off its own minimum, or still the last one's. One k-point can split bonds that should be equal, by as much as 6% for a soft centre in a narrow gap, and so a splitting of that size doesn't show a real distortion. A guest's move off its site may be false too. Orbitals are Kohn–Sham ones at the supercell's one k-point, which misses the band edges, and count from that functional's own valence-band top with no correction for the cell's charge, so they aren't transition levels. The nearest atoms needn't all be bonded.", "host_band_edges_on_r²SCAN's_structure_with_the_mean_potentials_aligned": {"r²SCAN": {"valence_band_top_eV": 0.0, "conduction_band_bottom_eV": 1.8}, "HSE06": {"valence_band_top_eV": -0.92, "conduction_band_bottom_eV": 1.93}}, "host_static_permittivity_in_r²SCAN_principal_values": [9.6, 12.0, 12.0], "r²SCAN": {"moments_and_shares": "within VASP's atomic spheres", "by_charge": {"+4": {"nearest_atoms_Å": {"O": [1.89, 1.89, 1.99, 1.99, 2.02, 2.03]}, "largest_move_of_a_host_atom_Å": 0.41, "the_cell's_moment_μB": 0, "highest_filled_orbital": {"eV": -0.35, "percent_on_the_guest": 0}, "lowest_empty_orbital": {"eV": 2.19, "percent_on_the_guest": 70}}, "+3": {"nearest_atoms_Å": {"O": [1.94, 1.95, 2.07, 2.07, 2.09, 2.09]}, "largest_move_of_a_host_atom_Å": 0.32, "the_cell's_moment_μB": 1, "moment_on_the_guest_μB": 0.71, "highest_filled_orbital": {"eV": 1.99, "percent_on_the_guest": 68}, "lowest_empty_orbital": {"eV": 2.46, "percent_on_the_guest": 2}}}}, "HSE06": {"moments_and_shares": "Hirshfeld's and Voronoi's, in our DFT code", "by_charge": {"+4": {"is_settled": false, "nearest_atoms_Å": {"O": [1.87, 1.87, 1.98, 1.98, 2.01, 2.01]}, "largest_move_of_a_host_atom_Å": 0.4, "the_cell's_moment_μB": 0, "highest_filled_orbital": {"eV": -0.34, "percent_on_the_guest": 0}, "lowest_empty_orbital": {"eV": 3.51, "percent_on_the_guest": 5}}, "+3": {"is_settled": false, "nearest_atoms_Å": {"O": [1.9, 1.9, 2.11, 2.11, 2.11, 2.11]}, "largest_move_of_a_host_atom_Å": 0.33, "the_cell's_moment_μB": 1, "moment_on_the_guest_μB": 0.81, "highest_filled_orbital": {"eV": 1.96, "percent_on_the_guest": 73}, "lowest_empty_orbital": {"eV": 3.6, "percent_on_the_guest": 1}}}}, "DD-RSH-CAM": {"moments_and_shares": "Hirshfeld's and Voronoi's, in our DFT code", "by_charge": {"+4": {"is_settled": false, "nearest_atoms_Å": {"O": [1.86, 1.86, 1.98, 1.98, 2.0, 2.0]}, "largest_move_of_a_host_atom_Å": 0.39, "the_cell's_moment_μB": 0, "highest_filled_orbital": {"eV": -0.34, "percent_on_the_guest": 0}, "lowest_empty_orbital": {"eV": 4.86, "percent_on_the_guest": 2}}, "+3": {"is_settled": false, "nearest_atoms_Å": {"O": [1.89, 1.89, 2.11, 2.11, 2.11, 2.11]}, "largest_move_of_a_host_atom_Å": 0.34, "the_cell's_moment_μB": 1, "moment_on_the_guest_μB": 0.84, "highest_filled_orbital": {"eV": 1.58, "percent_on_the_guest": 74}, "lowest_empty_orbital": {"eV": 4.94, "percent_on_the_guest": 1}}}}}, "structure": {"host": {"relaxed_in": "r²SCAN", "relaxed_by": "our DFT code", "cell": {"a": 4.759, "c": 3.201}, "sites": [["Sn", "2a", 0, 0, 0], ["O", "4f", 0.3059, 0.3059, 0]], "starting_structure": "a measured one from the Crystallography Open Database"}, "defect_in_r²SCAN": {"supercell_vectors_Å": [[9.519, 0.0, 0.0], [0.0, 9.519, 0.0], [0.0, 0.0, 9.603]], "the_16_nearest_atoms_from_the_guest_by_charge_Å": {"+4": [["O", 1.02, -1.59, 0.0], ["O", -1.06, 1.56, 0.0], ["O", 1.24, 0.73, 1.38], ["O", 1.24, 0.73, -1.38], ["O", -1.28, -0.76, -1.38], ["O", -1.28, -0.76, 1.38], ["Sn", 2.76, -0.13, 0.0], ["Sn", -2.77, 0.08, 0.0], ["Sn", 0.0, 2.55, -1.66], ["Sn", 0.0, 2.55, 1.66], ["Sn", -0.05, -2.57, -1.65], ["Sn", -0.05, -2.57, 1.66], ["O", 0.95, 3.26, 0.0], ["O", -1.0, -3.29, 0.0], ["O", 0.89, -1.51, -3.15], ["O", -0.93, 1.48, -3.15]], "+3": [["O", 1.02, -1.65, 0.0], ["O", -1.06, 1.63, 0.0], ["O", 1.26, 0.79, 1.44], ["O", 1.26, 0.79, -1.44], ["O", -1.29, -0.79, -1.43], ["O", -1.29, -0.8, 1.44], ["Sn", 2.67, -0.09, 0.0], ["Sn", -2.69, 0.07, 0.0], ["Sn", 0.0, 2.55, -1.65], ["Sn", 0.0, 2.56, 1.65], ["Sn", -0.05, -2.56, 1.65], ["Sn", -0.05, -2.56, -1.65], ["O", 0.96, 3.3, 0.0], ["O", -1.0, -3.3, 0.0], ["O", 0.9, -1.5, 3.16], ["O", 0.9, -1.51, -3.16]]}}}, "notes": {"on all the methods": ["Charges from +4 to +2 were calculated, in a supercell of 72 atoms whose images lie 9.5 Å apart. There, at one mean-value k-point, away from Γ, VASP relaxed 19 defect structures with PBEsol, and then, with r²SCAN, the best at each charge that the defect held. A relaxation stops, often at its first step in the second functional, once it is predicted to gain under 4 meV more in the first or 8 meV in the second (16 after its first step), and that gain is counted. One that runs out of steps may have up to 50 meV left. The size correction (after Kumagai and Oba) uses a static permittivity of 9.6 to 12.0 by axis. Of the structures in PBEsol, 8 began from random places, at charges of +4 and +3. Where PBEsol left other forms near the best there, the lowest few were relaxed in r²SCAN too. That stage found no clearly lower state that is counted.", "Only its likeliest places and some random ones were calculated, so a lower one may have been missed.", "A guest that takes a host atom's site, and leaves that atom between the others, can count as this defect too, but the search often misses such forms. The values aren't compared with those of the two as separate defects, which may cost less.", "Only the nearest neighbours are listed, so longer bonds may be left out.", "Every value leaves out spin–orbit coupling, which in r²SCAN hardly changes the host's gap.", "The host was relaxed with its symmetry kept. On a coarser k-mesh that both codes took, VASP's gap with the supercell's PAW files differs from our DFT code's in HSE06 by −0.016 eV (−0.5%), and in DD-RSH-CAM by −0.038 eV (−0.9%).", "DD-RSH-CAM's share of exact exchange comes from the electronic permittivity in r²SCAN, and wasn't made self-consistent. Fitted to the screening in the random-phase approximation on r²SCAN's bands, its inverse range is 1.46 Å⁻¹.", "The search can still miss a lower structure. In 91 settled defects of a random sample, twelve further random starting structures at each charge that they held lowered the least energy at some Fermi level by over 0.1 eV in 11, in r²SCAN's first supercell. The median of those falls was 0.4 eV (17% of the gap), and the largest 1.9 eV. Counting unstable charges too, 27 of 424 states fell by over 0.1 eV. This record's values include no such further random structures.", "To scale any error here, 0.1 eV is 3.5% of this crystal's gap in HSE06. The tests and other runs of ours that the methods' notes cite mostly used earlier builds of the programs."], "on r²SCAN": ["Aligned by the mean electrostatic potential, HSE06's valence-band top lies 0.92 eV below r²SCAN's, and its conduction-band bottom 0.13 eV above r²SCAN's, whose gap is 1.80 eV with the supercell's settings. Unless it is said below, a deep level stays put while those edges move, so its depth changes by that edge's shift.", "With r²SCAN, VASP also relaxed the states that are stable or nearly so in a larger supercell, of 144 atoms whose images lie 13.5 Å apart, and corrected them likewise. That changed their energies by −0.06 eV at +4 and +0.02 eV at +3. The results include those changes, while the structures and the relaxation that follows a capture are the first cell's. Any other charge takes the change of the nearest one that was repeated. Counting from the valence-band top, the first cell alone gave (+4/+3) at 2.03 eV; (+3/+2) not settled; (+2/+1) not settled; (+1/0) not settled.", "The level (+3/+2) isn't given: a further electron may well be held like the one before it, but this method can't show how deeply. It isn't known whether the defect can turn negative.", "At a charge of +4, it has 6 O at 1.89 to 2.03 Å. At a charge of +3, with one unpaired electron and 76% of the atoms' spin on one Ti, it has 6 O at 1.94 to 2.09 Å.", "From its element at 0 K, whatever else that would form, it costs 4.39 eV less.", "The atoms then move, by 1.8 amu^½ Å in mass-weighted distance, and give 0.91 eV to phonons, so the emission peaks at 1.20 eV. Of that relaxation, 0.31 eV is the correction for the cell's size, mostly for the ions' polarisation beyond it. The motion and its forces are only those within the cell. By the forces that set off that motion, the phonons' mean energy is 68 meV, and so the Huang–Rhys factor is 13. That makes the band 0.59 eV wide at half its height in the cold, and 0.63 eV at 300 K. The two states' parabolas cross 0.40 eV up, which is the classical barrier to capture without light. Any error in HSE06's gap passes into these energies. Stiff modes rule the phonons' mean energy, so the Huang–Rhys factor is a lower bound. This isn't the light of a transition within Ti's own d or f shells, which wasn't calculated. The hole is taken from its band's edge, though by this method it first traps itself in this crystal, by 0.19 eV, which would lower the zero-phonon line by as much. In our tests of an earlier version of this method in GaN, emission peaks were 0.15 to 0.9 eV too low, or 4 to 26% of its gap.", "Where Ti has a partly filled d or f shell, its levels are less sure, since r²SCAN misplaces such a shell.", "These further numbers aren't settled. By r²SCAN's own states, at +4, +3 and +2, (+3/+2) lies 0.39 eV inside the conduction band. A carrier in a wide orbital is counted from its band edge there, and moves with it from r²SCAN to HSE06. The energy of so spread an electron depends on the cell. At its one k-point, the perfect crystal's lowest empty level lies 0.97 eV above the conduction-band bottom.", "Whether a charge more negative than +2 is stable isn't known, since that turns on an energy that this method can't give.", "These numbers aren't settled, and are only for information. With the Fermi level at the valence-band top, the formation energy came out at −1.30 eV or less at a charge of +2, 1.45 eV or less at +1 and 4.28 eV or less at 0. A bound isn't a run's energy, but that of the next charge with a weakly bound carrier added.", "O₂ is taken as no richer than at 1000 K and 1 bar, and all else is at 0 K. With the Fermi level less than 1.51 eV above the valence-band top its energy is below zero, so it would form until it had pushed the Fermi level back.", "The size correction reaches 3.5 eV in the first supercell, so the energy at a charge of +4 and +3 is less sure. HSE06 often makes so wide a gap too narrow, by a few tenths of an eV or, in the widest, by over 2 eV, so levels may lie further from one edge or both than is given, and one just inside the true gap may be missed. The edges' error also passes into the formation energies of charged states, and of those with a shallow or localised carrier.", "The chemical potentials rest on energies at 0 K in r²SCAN, by our DFT code, of the elements, the host and any competing phases, each relaxed within its symmetry and searched for lower magnetic states in small cells. Those phases were picked from lists of known and predicted crystals by earlier calculations and learned potentials' estimates, so one may have been missed. Unmeasured cells that seem to be only the host with a little of the guest weren't counted."], "on HSE06": ["Our DFT code then relaxed the perfect cell and three of the defect's structures in HSE06, on the same lattice. The perfect cell's atoms hardly moved. The valence-band top and the gap of 2.86 eV are HSE06's by our DFT code for the crystal's own cell, whose atoms were relaxed likewise, but on a k-mesh and with its symmetry kept. That widened the gap by 0.01 eV.", "At each structure's end our DFT code searched for a lower electronic state, with the net spin free. The atoms were held in that search, so it can miss a state that is lower only once they have moved. At a charge of +2 it found a state 0.20 eV lower, with a net moment of 0.0 μB, which isn't counted, since a carrier is in a band or a wide orbital there, which gains too much by exchange with itself in so small a cell.", "With r²SCAN, VASP also relaxed the states that are stable or nearly so in a larger supercell, of 144 atoms whose images lie 13.5 Å apart, and corrected them likewise. That changed their energies by −0.06 eV at +4 and +0.02 eV at +3. HSE06 wasn't run in that cell, and its energies at those charges are given the same changes. Any other charge takes the change of the nearest one that was repeated.", "As the Fermi level rises through the gap, the defect's charge seems to go from +4 to +3, then +2, then +1, then 0. (+4/+3) lies 1.93 eV above the valence-band top and 0.93 eV below the conduction-band bottom. (+3/+2) isn't settled: at a charge of +2, a further electron may well be held like the one before it, but this method can't show by how much. (+2/+1) isn't settled: at a charge of +2, a further electron may well be held like the one before it, but this method can't show by how much. (+1/0) isn't settled: at a charge of +1, a further electron may well be held like the one before it, but this method can't show by how much. It isn't known whether the defect can turn negative.", "Not all of that study's levels are settled.", "At a charge of +4, it has 6 O at 1.87 to 2.01 Å.", "The defect's own relaxation in HSE06 gained 0.05 eV at +4, 0.06 eV at +3 and 0.04 eV at +2.", "At a charge of +3 the defect can capture a hole from the valence-band top, which frees 1.93 eV. The atoms then move, by 1.7 amu^½ Å in mass-weighted distance, and give 1.11 eV to phonons, so the emission peaks at 0.82 eV. Of that relaxation, 0.39 eV is the correction for the cell's size, mostly for the ions' polarisation beyond it. The motion and its forces are only those within the cell. By the forces that set off that motion, the phonons' mean energy is 70 meV, and so the Huang–Rhys factor is 16. That makes the band 0.66 eV wide at half its height in the cold, and 0.70 eV at 300 K. The two states' parabolas cross 0.15 eV up, which is the classical barrier to capture without light. Any error in HSE06's gap passes into these energies. Stiff modes rule the phonons' mean energy, so the Huang–Rhys factor is a lower bound. This isn't the light of a transition within Ti's own d or f shells, which wasn't calculated. This hybrid's light, as it's calculated here, wasn't checked against measurement.", "Where Ti has a partly filled d or f shell, its levels are less sure, since its starting structures and spins come from semilocal functionals, and a hybrid too can misplace such a shell.", "These further numbers aren't settled. By HSE06's own states, at +4, +3 and +2, (+3/+2) lies 0.57 eV inside the conduction band. The energy of so spread an electron depends on the cell. At its one k-point, the perfect crystal's lowest empty level lies 1.00 eV above the conduction-band bottom, and the electron gains up to 0.15 eV by exchange with itself.", "HSE06 often makes so wide a gap too narrow, by a few tenths of an eV or, in the widest, by over 2 eV, so levels may lie further from one edge or both than is given, and one just inside the true gap may be missed."], "on DD-RSH-CAM": ["Our DFT code then relaxed the perfect cell and three of the defect's structures in DD-RSH-CAM, on the same lattice. The perfect cell's atoms moved by up to 0.01 Å, which gained 0.02 eV, and the defect's structures were given the same moves beforehand. The valence-band top and the gap of 4.14 eV are DD-RSH-CAM's by our DFT code for the crystal's own cell, whose atoms were relaxed likewise, but on a k-mesh and with its symmetry kept. That widened the gap by 0.02 eV. DD-RSH-CAM's share of exact exchange falls from 100% at short range to 24% at long range, which is the inverse of the crystal's electronic permittivity, and is half way between at 0.3 Å.", "At each structure's end our DFT code searched for a lower electronic state, with the net spin free. The atoms were held in that search, so it can miss a state that is lower only once they have moved. At a charge of +2 it found a state 0.06 eV lower, with a net moment of 0.0 μB, which isn't counted, since a carrier is in a band or a wide orbital there, which gains too much by exchange with itself in so small a cell.", "With r²SCAN, VASP also relaxed the states that are stable or nearly so in a larger supercell, of 144 atoms whose images lie 13.5 Å apart, and corrected them likewise. That changed their energies by −0.06 eV at +4 and +0.02 eV at +3. DD-RSH-CAM wasn't run in that cell, and its energies at those charges are given the same changes. Any other charge takes the change of the nearest one that was repeated.", "As the Fermi level rises through the gap, the defect's charge seems to go from +4 to +3, then +2, then +1, then 0. (+4/+3) lies 2.69 eV above the valence-band top and 1.45 eV below the conduction-band bottom. (+3/+2) isn't settled: at a charge of +2, a further electron may well be held like the one before it, but this method can't show by how much. (+2/+1) isn't settled: at a charge of +2, a further electron may well be held like the one before it, but this method can't show by how much. (+1/0) isn't settled: at a charge of +1, a further electron may well be held like the one before it, but this method can't show by how much. It isn't known whether the defect can turn negative.", "That puts (+4/+3) 0.74 eV below HSE06's conduction-band bottom. Not all of that study's levels are settled.", "At a charge of +4, it has 6 O at 1.86 to 2.00 Å.", "The defect's own relaxation in DD-RSH-CAM gained 0.16 eV at +4, 0.15 eV at +3 and 0.21 eV at +2.", "At a charge of +3 the defect can capture a hole from the valence-band top, which frees 2.69 eV. The atoms then move, by 1.7 amu^½ Å in mass-weighted distance, and give 1.27 eV to phonons, so the emission peaks at 1.42 eV. Of that relaxation, 0.41 eV is the correction for the cell's size, mostly for the ions' polarisation beyond it. The motion and its forces are only those within the cell. By the forces that set off that motion, the phonons' mean energy is 71 meV, and so the Huang–Rhys factor is 18. That makes the band 0.71 eV wide at half its height in the cold, and 0.76 eV at 300 K. The two states' parabolas cross 0.40 eV up, which is the classical barrier to capture without light. Any error in DD-RSH-CAM's gap passes into these energies. Stiff modes rule the phonons' mean energy, so the Huang–Rhys factor is a lower bound. This isn't the light of a transition within Ti's own d or f shells, which wasn't calculated. This hybrid's light, as it's calculated here, wasn't checked against measurement.", "Where Ti has a partly filled d or f shell, its levels are less sure, since its starting structures and spins come from semilocal functionals, and a hybrid too can misplace such a shell.", "These further numbers aren't settled. By DD-RSH-CAM's own states, at +4, +3 and +2, (+3/+2) lies 0.65 eV inside the conduction band. The energy of so spread an electron depends on the cell. At its one k-point, the perfect crystal's lowest empty level lies 1.07 eV above the conduction-band bottom, and the electron gains up to 0.45 eV by exchange with itself.", "In our tests on oxides of Zn, Cd or main-group metals, DD-RSH-CAM's gap was usually wider than the measured one, in nine of them by 0.7 eV on average. So this gap may be too wide, and levels may lie nearer one edge or both than is given."]}, "run_times": ["HSE06 single point, with a search for lower states, in our DFT code (72 atoms): 282 s on 8 vCPUs (AMD EPYC).", "HSE06 relaxation, with a search for lower states, in our DFT code (72 atoms): 135 s on 8 vCPUs (AMD EPYC).", "HSE06 band edges of the host in our DFT code (6 atoms): 7 s on 16 vCPUs (AMD EPYC).", "HSE06 relaxation of the host's own cell in our DFT code (6 atoms): 16 s on 8 vCPUs (AMD EPYC).", "HSE06 band edges of the host in our DFT code (6 atoms): 15 s on 8 vCPUs (AMD EPYC).", "HSE06 relaxation, with a search for lower states, in our DFT code, 3 runs (73 atoms): 18 to 38 s each on one H200.", "DD-RSH-CAM single point, with a search for lower states, in our DFT code (72 atoms): 334 s on 8 vCPUs (AMD EPYC).", "DD-RSH-CAM relaxation, with a search for lower states, in our DFT code (72 atoms): 217 s on 8 vCPUs (AMD EPYC).", "DD-RSH-CAM band edges of the host in our DFT code (6 atoms): 11 s on 16 vCPUs (AMD EPYC).", "DD-RSH-CAM relaxation of the host's own cell in our DFT code (6 atoms): 16 s on 8 vCPUs (AMD EPYC).", "DD-RSH-CAM band edges of the host in our DFT code (6 atoms): 15 s on 8 vCPUs (AMD EPYC).", "DD-RSH-CAM relaxation, with a search for lower states, in our DFT code, 3 runs (73 atoms): 24 to 59 s each on one H200.", "HSE06 single point, with a search for lower states, in our DFT code (73 atoms): 9 s on one H200.", "DD-RSH-CAM single point, with a search for lower states, in our DFT code (73 atoms): 12 s on one H200.", "HSE06 single point of a reference in our DFT code (2 atoms): 37 s on 8 vCPUs (AMD EPYC).", "r²SCAN single point, with a search for lower states, in our DFT code, 3 runs (72 to 73 atoms): 32 to 89 s each on 8 vCPUs (AMD EPYC, Intel Xeon).", "r²SCAN single point of a reference in our DFT code (2 atoms): 6 s on 8 vCPUs (AMD EPYC).", "G₀W₀ of the host in our DFT code (6 atoms): 6 s on 16 vCPUs (AMD EPYC).", "G₀W₀ of a doped supercell in our DFT code (73 atoms): 139 s on 16 vCPUs (AMD EPYC)."]}